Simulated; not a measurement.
{"formula": "MgAg8Al2", "space_group": "C2/m", "property": "plasma frequency and Fermi velocity", "method": {"name": "r²SCAN", "program": "The DFT code and BoltzTraP2 26.3.1", "known_error": "In our tests on 28 metals, its plasma frequencies missed the measured ones by 13% in the median and were mostly too high, most of all in the magnets Fe and FeSn, at 1.7 and 2.6 times the measured."}, "notes": ["BoltzTraP2 interpolated the bands from 14288 irreducible k-points. The sums over the Fermi surface are at 300 K, without spin–orbit coupling. The plasma frequency is Drude's, unscreened. All electrons are taken to have one mean free path λ, which isn't calculated. Correlations that make electrons heavier are left out."], "structure": {"cell": {"a": 14.46, "b": 4.128, "c": 6.5, "beta": 107.1}, "sites": [["Mg", "2a", 0, 0, 0], ["Ag", "4i", 0.0981, 0, 0.4619], ["Ag", "4i", 0.182, 0, 0.92], ["Ag", "4i", 0.3577, 0, 0.7978], ["Ag", "4i", 0.4529, 0, 0.271], ["Al", "4i", 0.2751, 0, 0.3554]], "relaxed_in": "r²SCAN", "starting_structure": "a calculated one from the Alexandria database"}, "values": {"plasma_frequency_eV": 6.94, "rms_fermi_velocity_1e5_m_per_s": 11.2, "resistivity_times_mean_free_path_1e-16_ohm_m2": 12.0, "lowest_plasma_frequency_eV": 6.43, "highest_plasma_frequency_eV": 7.28, "resistivity_times_mean_free_path_along_best_axis_1e-16_ohm_m2": 10.9, "resistivity_times_mean_free_path_along_worst_axis_1e-16_ohm_m2": 13.6}, "ground_state": {"method": "r²SCAN", "program": "dft", "energy_above_hull_meV_per_atom": 16, "magnetic_order": "none"}, "notes_on_the_results": {"notes": ["The plasma frequency is 7.28 eV along b, 7.07 at 17° from [101] and 6.43 at 25° from [10−1], with a root mean square of 6.94. On their own k-mesh, these sums have 0.25 states per eV and atom at the Fermi level.", "The resistivity times λ is 10.9 × 10⁻¹⁶ Ω m² along b, 11.8 at 14° from [101] and 13.6 at 23° from c, with a harmonic mean of 12.0."]}, "run_times": {"this_property": ["r²SCAN single point with band energies, 39 runs (11 atoms, 240 k-points): from 12 s (bands at 121 k-points) to 31 s (bands at 787 k-points) on 16 vCPUs (AMD EPYC), summing to 14 min.", "BoltzTraP2, band interpolation and Boltzmann transport, 4 runs (11 atoms): from 13 s (6 bands, 121 irreducible k-points) to 39 s (7 bands, 2,577 irreducible k-points) on 4 vCPUs (Intel Xeon), summing to 81 s.", "BoltzTraP2, band interpolation and Boltzmann transport, 2 runs (11 atoms, 7 bands): 2.5 min (7,082 irreducible k-points) and 11 min (14,288 irreducible k-points) on 32 vCPUs (AMD EPYC).", "Together these used 11 vCPU-hours."]}}